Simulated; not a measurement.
{"formula": "LiCuVO4", "space_group": "Imma", "property": "the electronic and static permittivities, Born charges and optical vibrations at Γ", "method": {"name": "the dielectric response, starting from the crystal as relaxed in PBE0", "program": "our DFT code", "run_in": "PBE0", "as_run": ["Our DFT code calculated the response to a field and the vibrations at Γ by perturbation theory in PBE0, for the relaxed crystal, in its magnetic order and averaged over that order's domains. The force constants come from a coarser k-mesh than usual, on which soft polar vibrations come out too soft."], "by_quantity": ["birefringence: PBE0, of the electrons alone, at long wavelengths; in size", "refractive index: PBE0, of the electrons alone, at long wavelengths"], "in_general": "Perturbation theory gives the electronic permittivity and, except in most magnets, the Born charges. Where it can't take the ground state's functional, another stands in. Harmonic vibrations give the ions' part. Against measurements, r²SCAN's electronic permittivity was typically 5% off (HSE06's 2%), at worst 31% high or 66% low, and the top frequency 3%. Across 120 crystals, r²SCAN's static permittivity was typically 4% off below 20, and 21% above. Our DFT code gives the electrons' response and force constants. A repeat uses VASP. Our own scripts take slopes where runs give only forces or Berry phases, impose symmetry and sum rules, find the modes, and apply Gonze and Lee's formulas."}, "caution": "Some of these results are doubtful; see the notes after them.", "values": {"electronic_permittivity": 4.1, "static_permittivity": 14.1, "refractive_index": 2.026, "birefringence": 0.213, "lowest_optical_vibration_at_Γ_in_cm⁻¹": 105, "highest_vibration_at_Γ_without_the_longitudinal_shift_in_cm⁻¹": 933, "highest_vibration_at_Γ_with_the_longitudinal_shift_in_cm⁻¹": 998}, "structure": {"cell": {"a": 5.616, "b": 5.753, "c": 8.886}, "sites": [["Li", "4c", 0.25, 0.25, 0.25], ["Cu", "4a", 0, 0, 0], ["V", "4e", 0, 0.25, 0.6161], ["O", "8h", 0, 0.0161, 0.7234], ["O", "8i", 0.2375, 0.25, -0.0029]], "relaxed_in": "PBE0", "starting_structure": "a measured one from the Crystallography Open Database"}, "notes_on_the_results": {"notes": ["Our DFT code calculated the response to a field and the vibrations at Γ by perturbation theory in PBE0, for the relaxed crystal, in its magnetic order and averaged over that order's domains. The force constants come from a coarser k-mesh than usual, on which soft polar vibrations come out too soft.", "Electronic permittivity ε∞, with the ions held: 4.56 along a, 4.05 along b and 3.70 along c, with a mean of 4.10. Well below the gap and above the vibrations, the mean gives a refractive index of 2.026, and the birefringence is 0.213.", "Born charges in e, as means over directions: Li +1.37 (principal values +0.88, +1.52 and +1.70), Cu +2.28 (principal values +1.28, +2.71 and +2.83), V +3.91 (principal values +3.48, +3.54 and +4.73), O1 −1.68 (principal values −3.10, −0.99 and −0.94), O2 −2.10 (principal values −3.88, −1.43 and −1.00).", "Static permittivity, with the ions free and the cell held: 12.1 along a, 10.9 along b and 19.2 along c, with a mean of 14.1. Of the 9.96 that the ions add to the mean, 3.23 comes from the vibration at 140 cm⁻¹ (kinetic energy 53% Cu, 22% O and 16% V), 1.41 from that at 299 cm⁻¹ (81% Li and 15% O) and 1.20 from that at 207 cm⁻¹ (81% Li and 15% Cu). The lowest vibration that adds 0.1 or more is at 129 cm⁻¹ (87% Li), and adds 0.49. The polar vibrations' mean frequency, weighted by what each adds and taken over inverse squares, is 193 cm⁻¹.", "Optical vibrations at Γ, without the longitudinal shift, run from 105 to 933 cm⁻¹, and number 39. The lowest one's kinetic energy is 97% Cu, and the highest one's 87% O and 13% V. With the field that a long polar wave brings, the highest frequency in any direction is 998 cm⁻¹, and that vibration's kinetic energy is 66% O and 33% V."]}, "run_times": {"this_calculation": ["Our DFT code, PBE0 DFPT Γ-point phonons with their ground state (28 atoms, 15 k-points, spin-polarised): 2.7 h on 32 vCPUs (AMD EPYC).", "Our DFT code, PBE0 single point (28 atoms, 30 k-points, spin-polarised): 53 s on 16 vCPUs (AMD EPYC).", "Our DFT code, PBE0 DFPT permittivity and Born charges with their ground state (28 atoms, 30 k-points, spin-polarised): 24 min on 32 vCPUs (AMD EPYC).", "Together these used 100 vCPU-hours."]}}